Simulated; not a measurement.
{"formula": "LaIn2Bi", "space_group": "P4/mmm", "property": "optical response and colour of a metal", "method": {"name": "r²SCAN+rVV10", "program": "dft", "known_error": "In our tests on 21 metals, its reflectance near 633 nm missed the measured one by 4 percentage points in the median, but by 19 to 28 in copper, TiN and AuAl₂, and in an earlier test by 38 in VN."}, "notes": ["The spectrum is that of independent particles, without local fields or spin–orbit coupling. The free electrons' damping isn't calculated, but taken as 0.1 eV. The transitions between bands are smeared by 0.1 eV, and their lifetimes, which would smooth peaks and dips, are left out.", "A reflectance is a flat surface's at normal incidence, and the colour is that of its mirror reflection in daylight. They and ε are means over polarisations. The film is free-standing and has that mean ε, and the sunlight is AM1.5G. The sphere is far smaller than the wavelength, and a value for a range is a mean over photon energy.", "r²SCAN+rVV10 misplaces the f levels of La, so the transitions from or to them are unreliable.", "The lowest plasmon is taken as the first energy at which ε₁ rises through zero with an ε₂ under 2, or under 5 if that zero is sharp. The strongest peak of energy loss can lie far higher. Over 8 eV ε₁ often grazes zero, so the plasmon can be many eV wide, and another zero could have counted. Its energy hasn't been tested against measurement."], "structure": {"cell": {"a": 4.769, "c": 4.948}, "sites": [["La", "1a", 0, 0, 0], ["In", "2e", 0, 0.5, 0.5], ["Bi", "1c", 0.5, 0.5, 0]], "relaxed_in": "r²SCAN+rVV10", "starting_structure": "a calculated one from the Alexandria database"}, "values": {"unscreened_plasma_energy_of_free_electrons_eV": 6.25, "least_unscreened_plasma_energy_over_polarisations_eV": 5.95, "polarisation_of_plasmon_and_onset": "along c", "lowest_plasmon_eV": 10.89, "interband_onset_eV": null, "reflectance_percent": {"450 nm": 60, "550 nm": 63, "633 nm": 73, "650 nm": 73}, "permittivity_at_633_nm": {"ε1": -15, "ε2": 16}, "interband_ε2": {"0.5 eV": 82, "0.75 eV": 54, "1 eV": 42, "1.25 eV": 32, "1.5 eV": 29, "2 eV": 15, "3 eV": 12, "5 eV": 6.6}, "plasmonic_quality_−ε1/ε2_at_633_nm": 0.96, "colour_CIELAB": {"L*": 84, "a*": 5, "b*": 4, "C*": 7}, "sunlight_absorbed_by_an_opaque_piece_percent": 28, "daylight_through_a_10_nm_film_percent": 27, "width_of_hyperbolic_range_eV": 0.0, "absorption_of_a_small_sphere_in_water_um2_per_um3": {"400 to 700 nm": 17, "700 to 1350 nm": 3.2}, "mean_interband_ε2_from_800_to_2500_nm": 44}, "ground_state": {"method": "r²SCAN+rVV10", "program": "dft", "energy_above_hull_meV_per_atom": 19, "magnetic_order": "none"}, "notes_on_the_results": {"notes": ["The free electrons' plasma energy is 6.25 eV (5.9 across c and 6.8 along c). The plasmon is given for light polarised along c, where the crystal conducts best. With the transitions between bands, the lowest plasmon lies at 10.89 eV, where that polarisation's ε₁ rises through zero and ε₂, with the free electrons' part, is 0.38.", "For light polarised along c, the ε₂ of the transitions between bands is already over 1 at 0.3 eV, the lowest energy that is looked at, so no onset is given. A clear window, in which it stays under 1 just above the plasmon, is looked for only where the plasmon lies under 5 eV.", "The absorption of a small sphere of it in water has no strong, clear peak between 0.5 and 5 eV, but rises to 80 μm² per μm³ by 5 eV. The sphere's plasmon needs ε₁ near −3.5 and a small ε₂."]}, "run_times": {"this_property": ["r²SCAN+rVV10 single point with independent-particle optics (4 atoms, 588 k-points, 294-point k-mesh for the optics, 72 bands, k·p interpolation between the k-points): 39 s on 4 vCPUs (AMD EPYC)."]}}